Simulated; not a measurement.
{"formula": "Hg3HfS2Cl6", "space_group": "P2_1/c", "property": "relaxed structure and formation energy", "method": {"name": "r²SCAN+rVV10", "program": "dft", "known_error": "On layered crystals in our tests, it missed measured formation enthalpies by 0.08 eV per atom and volumes by 1.9% on average. Its competing phases and elements may have used any of our builds. Put on one zero, their energies agreed within 0.13 meV per atom in nine of ten, but about one magnetic run in fifty ended in another state."}, "notes": ["A learned potential took the relaxation's first steps, and DFT finished it. No distortion of lower symmetry was looked for, except any that an order of spins or orbitals brings, so the crystal may be unstable against one.", "The values with spin–orbit coupling rest on a further run, with no atom moved. All the others leave it out.", "The hull is built from a list of measured and predicted phases of these elements, in the same method. Most of those were relaxed by a learned potential and then loosely by DFT, which in a few left the potential's cell as it was.", "In our tests the cohesive energies of 22 transition metals missed by 0.4 eV per atom on average, and a compound carries its elements' errors in proportion.", "A label such as Hg1 counts that element's sites, in the structure's order.", "Our list of phases has no other structure of this formula, so none was compared.", "The gap of a halide in r²SCAN+rVV10 is typically 25 to 35% too narrow, by our tests."], "structure": {"cell": {"a": 6.52, "b": 7.34, "c": 12.931, "beta": 92.33}, "sites": [["Hg", "2a", 0, 0, 0], ["Hg", "4e", 0.0075, 0.1966, 0.2635], ["Hf", "2d", 0.5, 0, 0.5], ["S", "4e", 0.1639, 0.5433, 0.6689], ["Cl", "4e", 0.1758, 0.6425, 0.9402], ["Cl", "4e", 0.3552, 0.0557, 0.669], ["Cl", "4e", 0.3706, 0.2076, 0.9341]], "relaxed_in": "r²SCAN+rVV10", "before_relaxation": {"source": "a calculated one from the Materials Cloud three-dimensional crystals database, as copied in the data set Massive Atomic Diversity", "space_group": "P2_1/c", "cell": {"a": 6.539, "b": 7.41, "c": 12.899, "beta": 91.28}, "sites": [["Hg", "2a", 0, 0, 0], ["Hg", "4e", 0.0094, 0.2083, 0.2601], ["Hf", "2d", 0.5, 0, 0.5], ["S", "4e", 0.1602, 0.5363, 0.6685], ["Cl", "4e", 0.1891, 0.6542, 0.9398], ["Cl", "4e", 0.3438, 0.0481, 0.6676], ["Cl", "4e", 0.3589, 0.2183, 0.9321]]}}, "values": {"formation_energy_eV_per_atom": -1.267, "energy_above_hull_meV_per_atom": 0, "cohesive_energy_eV_per_atom": 3.18, "band_gap_eV": 3.24, "gap_is_direct": false, "least_direct_gap_eV": 3.27, "density_g_per_cm3": 5.68, "volume_Å3_per_atom": 25.77, "magnetic_order": "none", "formation_energy_with_spin_orbit_eV_per_atom": -1.266, "band_gap_with_spin_orbit_eV": 3.22, "least_direct_gap_with_spin_orbit_eV": 3.25, "dimensions_of_bonding": 2, "is_polar": false, "nearest_neighbours_Å": {"Hg–S": 2.39, "Hf–Cl": 2.45}, "neighbours": {"Hg1 and Hg2": "2 S at 2.39 to 2.41 Å (171 to 180° apart) and 4 Cl at 2.98 to 3.25 Å [more Cl from 3.52 Å]", "Hf": "6 Cl (4 at 2.45 and 2 at 2.46 Å) [HfCl₆ octahedron]", "S": "3 Hg (1 at 2.39, 1 at 2.40 and 1 at 2.41 Å)", "Cl1 and Cl2": "1 Hf at 2.45 to 2.46 Å and 2 Hg at 2.98 to 3.19 Å", "Cl3": "1 Hf at 2.45 Å and 1 Hg at 3.01 Å (Hf–Cl–Hg 128°)"}, "shortest_distances_of_other_pairs_Å": {"Hg–Hg": 3.69}, "lowest_mixture_of_other_formulas": [{"formula": "Hg3S2Cl2", "space_group": "I2_13", "share_of_atoms": 0.583, "formation_energy_eV_per_atom": -0.562, "structure_is_from": "the Materials Project"}, {"formula": "HfCl4", "space_group": "P2/c", "share_of_atoms": 0.417, "formation_energy_eV_per_atom": -2.168, "structure_is_from": "the Materials Project"}], "energy_above_that_mixture_meV_per_atom": -36}, "notes_on_the_results": {"notes": ["Through its 2 S and 4 Cl, each Hg shares edges with 4 Hg, and corners with 4 Hf. Through its 6 Cl, Hf shares corners with 12 Hg.", "The strongest bonds, judged by their lengths, form layers and separate HfCl₆ groups, and the shortest contact between those is Hg–Cl at 2.98 Å.", "The formation energy is relative to solid Hg, hcp Hf, orthorhombic S₈ and Cl₂ molecules.", "No moments survive from a start with parallel spins.", "The band gap is indirect, from a point near k = (0.1, 0.01, −0.28) to Γ. At their nearest, the two edges' k-points lie 0.17 Å⁻¹ apart. The least direct gap lies at Γ. Here k is in the reciprocal axes of the conventional cell."]}, "run_times": {"relaxation_and_ground_state": ["The learned potential PET-MAD, first guess at the structure, which DFT may not use (24 atoms): 11 s on 4 vCPUs (Intel Xeon).", "r²SCAN+rVV10 single point (24 atoms, 18 k-points, spin-polarised): 15 s on 16 vCPUs (AMD EPYC).", "r²SCAN+rVV10 single point (24 atoms, 12 k-points): 9 s on 4 vCPUs (AMD EPYC).", "r²SCAN+rVV10 relaxation (24 atoms, 18 k-points, 7 steps): 5 s on one H100 GPU.", "r²SCAN+rVV10 relaxation (24 atoms, 72 k-points, 2 steps): 14 s on 16 vCPUs (AMD EPYC).", "r²SCAN+rVV10 single point with band energies (24 atoms, 18 k-points, bands at 58 k-points): 3 s on one H100 GPU.", "r²SCAN+rVV10 single point with band energies, 2 runs (24 atoms, 18 k-points): 21 s (bands at 15 k-points) and 34 s (bands at 20 k-points) on 4 vCPUs (Intel Xeon 6975P-C).", "r²SCAN+rVV10+SOC single point with band energies (24 atoms, 12 k-points, bands at 12 k-points): 43 s on 16 vCPUs (AMD EPYC).", "Together these used 24 vCPU-minutes and 8 s of an H100."]}}